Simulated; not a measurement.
{"material": "amorphous As₁₈S₈₂", "nominal_atomic_percent": {"As": 18.0, "S": 82.0}, "how_its_cells_were_made": "A learned potential (a NEP) cooled 6 melts of about 100 atoms (starting temperature 1200 K) at 0.7 K/ps, under 0.3 GPa, and another, PET-MAD, annealed them. VASP, in r²SCAN+rVV10 without spin, then relaxed each glass's atoms and volume at 0 K. The melts were cooled under a load, which was chosen to bring six trial glasses near their measured densities. So fast a quench leaves more disorder than a real glass has, and the composition may really crystallise or unmix.", "cell": "Number 5 of 6. One cell's values scatter about the glass's.", "atoms_in_the_cell": {"As": 18, "S": 82}, "structure": {"method": "A learned potential's quench, last relaxed in r²SCAN+rVV10 by our DFT code.", "cubic_cell_side_angstrom": 13.891, "positions_angstrom": {"As": [[8.05, 2.35, 1.4], [11.44, 0.58, 2.24], [3.96, 5.03, 7.79], [9.2, 4.33, 6.12], [1.09, 4.64, 3.14], [9.58, 11.46, 10.59], [6.17, 13.57, 2.26], [7.36, 3.96, 11.26], [5.68, 0.3, 5.68], [6.41, 11.11, 4.45], [13.48, 12.7, 13.78], [4.59, 8.99, 13.18], [7.09, 1.35, 8.79], [5.15, 4.45, 1.35], [12.38, 11.58, 6.01], [10.72, 5.89, 4.03], [0.92, 4.1, 8.07], [3.45, 9.23, 6.0]], "S": [[4.24, 4.8, 4.52], [12.12, 9.27, 9.89], [10.88, 0.24, 4.43], [9.15, 4.36, 9.9], [12.81, 6.62, 1.49], [10.25, 1.28, 7.77], [1.64, 3.37, 0.05], [6.07, 8.37, 7.89], [0.73, 4.05, 10.36], [13.06, 8.5, 6.78], [7.47, 12.77, 5.59], [12.26, 6.1, 9.45], [11.43, 5.49, 0.51], [5.86, 1.41, 3.67], [2.15, 13.49, 6.5], [10.09, 12.86, 13.47], [0.39, 3.05, 1.64], [2.83, 8.7, 10.34], [2.93, 6.69, 10.82], [13.52, 3.86, 4.73], [10.85, 12.19, 8.84], [8.06, 10.04, 13.27], [8.64, 4.95, 4.0], [6.43, 1.07, 0.44], [2.7, 0.81, 11.2], [1.95, 11.87, 9.47], [7.7, 9.27, 5.09], [12.5, 10.68, 13.4], [11.7, 3.77, 3.81], [4.44, 5.71, 13.47], [1.98, 6.08, 7.56], [5.9, 7.12, 13.07], [10.04, 6.69, 13.48], [11.35, 9.55, 6.39], [7.44, 11.05, 9.88], [0.35, 9.81, 12.7], [1.6, 11.69, 7.46], [5.14, 7.63, 6.3], [4.26, 9.61, 2.58], [4.6, 9.56, 10.96], [0.74, 0.77, 10.73], [6.15, 10.59, 13.8], [12.03, 2.36, 7.29], [5.89, 2.91, 9.9], [8.82, 7.39, 1.12], [13.59, 1.15, 7.51], [10.73, 6.02, 6.29], [10.02, 9.27, 10.2], [13.56, 7.67, 4.92], [4.53, 5.86, 9.9], [10.81, 0.29, 9.45], [3.9, 13.06, 2.52], [12.58, 4.43, 10.52], [0.32, 12.58, 10.44], [1.17, 8.74, 0.36], [7.9, 9.32, 7.05], [5.53, 13.58, 8.96], [8.36, 1.99, 11.9], [0.47, 0.32, 5.66], [13.12, 12.99, 2.13], [3.31, 2.17, 0.21], [13.22, 9.3, 3.64], [4.69, 11.07, 5.97], [8.57, 6.03, 8.86], [0.2, 10.85, 4.59], [12.8, 7.66, 10.85], [9.51, 2.5, 13.49], [2.89, 3.01, 8.16], [11.73, 0.08, 12.99], [10.67, 12.08, 4.62], [6.31, 12.62, 10.6], [4.84, 6.02, 2.94], [2.87, 3.42, 3.85], [0.6, 6.79, 0.25], [2.88, 0.36, 13.22], [2.88, 8.79, 3.83], [9.6, 13.28, 1.6], [9.08, 9.42, 1.07], [7.31, 4.44, 0.79], [7.49, 5.35, 7.25], [6.61, 2.1, 6.68], [3.43, 11.27, 1.63]]}}, "density": {"method": "The volume that VASP's r²SCAN+rVV10 gave after the learned potential's quench.", "known_error": "It was about 4% under the measured density in 32 chalcogenide glasses and films.", "g_per_cm3": 2.46}, "thermal_conductivity": {"method": "Calculated by the harmonic theory of Allen and Feldman, in r²SCAN+rVV10 without spin, by our plane-wave PAW DFT code. That relaxed the cell's atoms again at its volume, to 0.003 eV/Å, and found its force constants by perturbation theory, at 300 eV and Γ. They were interpolated to 4×4×4 wavevectors, with the long-ranged forces of the Born charges. A mode's diffusivity sums its couplings to the others by the heat flux, and we gave that sum's delta function a Gaussian's standard deviation of 0.6 meV, which is four spacings of the lower half of the modes. The modes have Bose–Einstein statistics, and the structure is frozen at every temperature. Anharmonicity, the long free paths of sound waves, any electrons' heat and a film's interfaces are left out.", "known_error": "It usually reads low, and it failed its check on changes. For about 35 chalcogenide glasses and films at room temperature, it gave a median of about 0.75 of the measured value, and 0.6 to 1.15 for eight in ten. Most bulk selenides read about 0.7, as did Ge₂Sb₂Te₅, the best-measured film, while one laboratory's films and two Te-rich glasses mostly read high. It followed the changes among bulk Ge–Ga–Se glasses, but among like tellurides it did worse than assuming none. Other temperatures are unchecked, and many such glasses soften or crystallise below 600 K.", "at_300_k_w_per_m_k": 0.156, "along_x_y_and_z_at_300_k_w_per_m_k": [0.136, 0.158, 0.175], "by_temperature_w_per_m_k": {"100 K": 0.139, "150 K": 0.148, "200 K": 0.153, "250 K": 0.155, "300 K": 0.156, "400 K": 0.158, "500 K": 0.159, "600 K": 0.159}}, "dielectric_response": {"method": "Perturbation theory in r²SCAN+rVV10 by our DFT code, on one shifted k-point, with the ions' part from the harmonic modes at Γ. One soft mode can dominate that part in a cell.", "known_error": "These weren't checked against measurements, and defect levels in a quenched cell's gap can inflate them. In 99 chalcogenide cells the electronic constant was a median 6% above that of a method in VASP, and the static one 9%.", "electronic_dielectric_constant": 5.19, "static_dielectric_constant": 6.22, "mean_born_charges_e": {"As": 1.71, "S": -0.38}}, "run_times": ["r²SCAN+rVV10 relaxation, perturbation theory with a field and Allen–Feldman sums in our DFT code (100 atoms): 494 s on 16 vCPUs (AMD EPYC)."]}